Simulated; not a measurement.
{"formula": "Ag2CdSiTe4", "space_group": "I-42m", "property": "effective masses", "method": {"name": "r²SCAN+rVV10 without spin–orbit coupling or phonons, as the bare bands' conductivity masses, averaged over each edge's carriers at 300 K", "program": "The DFT code and BoltzTraP2 26.3.1", "known_error": "In our tests against HSE06 with spin–orbit coupling, r²SCAN's mean masses were 8% off for the electrons of 12 semiconductors and 13% off for the holes of nine, which were mostly too light."}, "notes": ["A carrier's mass is the harmonic mean over directions.", "The distance to the next band is the least at one k-point, among the states within 0.1 eV of the edge.", "Spin–orbit coupling on its heavy atoms can change the masses markedly.", "Spin–orbit coupling splits a degenerate valence top, and can make the holes' density-of-states mass lighter.", "The remaining notes are on the crystal's structure and ground state.", "r²SCAN+rVV10 puts Cu's and Ag's filled d levels too high, so such a compound's gap is typically 0.6 to 1.1 eV too narrow, and can close.", "With spin–orbit coupling a gap in r²SCAN+rVV10 is usually too narrow, so it needn't be nearer the real one than the gap without."], "values": {"electron_mass_mₑ": 0.11, "electron_masses_by_direction_mₑ": {"in the ab plane": 0.1, "along c": 0.12}, "electron_density_of_states_mass_mₑ": 0.099, "effective_density_of_conduction_states_at_300_K_per_cm3": 7.8e+17, "conduction_bottom_at": "Γ", "distance_to_the_next_conduction_band_eV": 1.12, "hole_mass_mₑ": 0.52, "hole_masses_by_direction_mₑ": {"in the ab plane": 0.52, "along c": 0.51}, "hole_density_of_states_mass_mₑ": 1.1, "effective_density_of_valence_states_at_300_K_per_cm3": 2.8e+19, "valence_top_at": "Γ", "distance_to_the_next_valence_band_eV": 0.0}, "structure": {"cell": {"a": 6.272, "c": 12.604}, "sites": [["Ag", "4d", 0, 0.5, 0.25], ["Cd", "2a", 0, 0, 0], ["Si", "2b", 0, 0, 0.5], ["Te", "8i", 0.2276, 0.2276, 0.3785]], "relaxed_in": "r²SCAN+rVV10", "starting_structure": "a calculated one, made by putting other elements into a structure from the Materials Project or the Crystallography Open Database and relaxing it with the learned potential PET-OMat"}, "ground_state": {"method": "r²SCAN+rVV10", "program": "dft", "energy_above_hull_meV_per_atom": 13, "magnetic_order": "none"}, "notes_on_the_results": {"notes": ["Two bands meet at the valence top."]}, "run_times": {"this_property": ["r²SCAN+rVV10 single point with band energies (8 atoms, 5×5×5 k-mesh, bands at 27 k-points): 20 s on 4 vCPUs (AMD EPYC).", "r²SCAN+rVV10 single point with band energies, 5 runs (8 atoms, 5×5×5 k-mesh): from 16 s (bands at 128 k-points) to 41 s (bands at 253 k-points) on 16 vCPUs, summing to 2.3 min.", "BoltzTraP2, band interpolation and Boltzmann transport (8 atoms, 4 bands, 633 irreducible k-points): 14 s on 4 vCPUs (AMD EPYC).", "Together these used 39 vCPU-minutes."]}}